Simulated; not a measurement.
{"formula": "TlAg2VS4", "space_group": "I-42m", "property": "effective masses", "method": {"name": "r²SCAN without spin–orbit coupling or phonons, as the bare bands' conductivity masses, averaged over each edge's carriers at 300 K", "program": "The DFT code and BoltzTraP2 26.3.1"}, "notes": ["A carrier's mass is the harmonic mean over directions.", "The distance to the next band is the least at one k-point, among the states within 0.1 eV of the edge.", "Coordinates of k are in the reciprocal axes of the conventional cell.", "The remaining notes are on the crystal's structure and ground state.", "r²SCAN puts Cu's and Ag's filled d levels too high, so such a compound's gap is typically 0.6 to 1.1 eV too narrow, and can close."], "caution": "Some of these results are doubtful; see the notes after them.", "values": {"electron_mass_mₑ": 0.41, "electron_masses_by_direction_mₑ": {"in the ab plane": 1.6, "along c": 0.16}, "electron_density_of_states_mass_mₑ": 0.69, "effective_density_of_conduction_states_at_300_K_per_cm3": 1.4e+19, "conduction_bottom_at": "zone-boundary point k = (0, 0, 1)", "distance_to_the_next_conduction_band_eV": 1.16, "hole_mass_mₑ": 0.38, "hole_masses_by_direction_mₑ": {"in the ab plane": 0.49, "along c": 0.25}, "hole_density_of_states_mass_mₑ": 0.93, "effective_density_of_valence_states_at_300_K_per_cm3": 2.3e+19, "valence_top_at": "zone-boundary point k = (0, 0, 1)", "distance_to_the_next_valence_band_eV": 0.65}, "structure": {"cell": {"a": 6.588, "c": 8.651}, "sites": [["Tl", "2a", 0, 0, 0], ["Ag", "4d", 0, 0.5, 0.25], ["V", "2b", 0, 0, 0.5], ["S", "8i", 0.1895, 0.1895, 0.3556]], "relaxed_in": "r²SCAN", "starting_structure": "a calculated one from the Alexandria database"}, "ground_state": {"method": "r²SCAN", "program": "dft", "energy_above_hull_meV_per_atom": 27, "magnetic_order": "none"}, "notes_on_the_results": {"notes": ["The gap of these bands, 0.25 eV, is well under HSE06's with spin–orbit coupling, 0.81, so a light band's mass is probably too light."], "on_the_method": {"known_error": "These bands' gap is far from HSE06's, which our tests don't cover, and a light band's mass can then be off by a factor of two or more."}}, "run_times": {"this_property": ["r²SCAN single point with band energies (8 atoms, 5×5×5 k-mesh, bands at 40 k-points): 17 s on 4 vCPUs (Intel Xeon).", "r²SCAN single point with band energies, 5 runs (8 atoms, 5×5×5 k-mesh): from 8 s (bands at 256 k-points) to 18 s (bands at 320 k-points) on 16 vCPUs, summing to 63 s.", "BoltzTraP2, band interpolation and Boltzmann transport (8 atoms, 3 bands, 700 irreducible k-points): 17 s on 4 vCPUs (AMD EPYC).", "Together these used 19 vCPU-minutes."]}}